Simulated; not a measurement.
{"formula": "SrMg9Ag3", "space_group": "C2/m", "property": "electric field gradients and quadrupole couplings", "method": {"name": "r²SCAN", "program": "dft", "known_error": "In our tests on 74 crystals, 83 quadrupole couplings of various elements lay typically 10% from the measured ones, and within 25% four times in five, though small ones can be far off."}, "notes": ["The gradients are for atoms at rest. Vzz is the tensor's principal value of largest size. A coupling is the size of eQVzz/h, for the isotope's tabulated quadrupole moment Q (Stone, IAEA, INDC(NDS)-0833, 2021). A site's number counts its element's sites in the structure's order."], "caution": "Some of these results are doubtful; see the notes after them.", "structure": {"cell": {"a": 5.673, "b": 14.427, "c": 7.524, "beta": 109.87}, "sites": [["Sr", "2a", 0, 0, 0], ["Mg", "2c", 0, 0, 0.5], ["Mg", "8j", 0.0967, 0.3878, 0.2174], ["Mg", "8j", 0.1626, 0.179, 0.3427], ["Ag", "2d", 0, 0.5, 0.5], ["Ag", "4e", 0.25, 0.25, 0]], "relaxed_in": "r²SCAN", "starting_structure": "a calculated one from the Alexandria database"}, "values": {"sites": {"Sr": {"Vzz_1e21_V_per_m2": 0.93, "asymmetry": 0.71, "isotope": "87Sr", "quadrupole_coupling_size_MHz": 6.88, "highest_NQR_line_MHz": 1.1}, "Mg1": {"Vzz_1e21_V_per_m2": -0.61, "asymmetry": 0.19, "Vzz_axis": "at 13° to its shortest bond (to Ag)", "isotope": "25Mg", "quadrupole_coupling_size_MHz": 2.94, "highest_NQR_line_MHz": 0.877}, "Mg2": {"Vzz_1e21_V_per_m2": -1.02, "asymmetry": 0.6, "Vzz_axis": "at 28° to its shortest bond (to Ag)", "isotope": "25Mg", "quadrupole_coupling_size_MHz": 4.89, "highest_NQR_line_MHz": 1.38}, "Mg3": {"Vzz_1e21_V_per_m2": -0.48, "asymmetry": 0.47, "Vzz_axis": "at 22° to its shortest bond (to Ag)", "isotope": "25Mg", "quadrupole_coupling_size_MHz": 2.31, "highest_NQR_line_MHz": 0.668}, "Ag1": {"Vzz_1e21_V_per_m2": -1.79, "asymmetry": 0.24}, "Ag2": {"Vzz_1e21_V_per_m2": -4.31, "asymmetry": 0.56}}}, "ground_state": {"method": "r²SCAN", "program": "dft", "energy_above_hull_meV_per_atom": 19, "magnetic_order": "none"}, "notes_on_the_results": {"notes": ["At Sr, Ag1 and Ag2, a coarser mesh of k-points may change the gradient by up to a quarter, or by 0.04 × 10²¹ V/m² where it is small."]}, "run_times": {"this_property": ["r²SCAN single point with electric field gradients, 2 runs (13 atoms): 15 s (375 k-points) and 30 s (756 k-points) on 16 vCPUs."]}}